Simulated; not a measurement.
{"fragment": "CH3C(CH3)O", "formula": "C3H6O", "face": "Ni(111)", "about": "Part of a network of reactions for the thermal atomic layer deposition of Ni on itself. The slab was cut from the crystal at rev-vdW-DF2's lattice (a = 3.497 Å), and is 6.1 Å thick, with its lowest 50% of atoms held. It's a magnet in rev-vdW-DF2, with up to 0.7 μB on an atom, and the learned potentials that proposed its structures take no spin. In rev-vdW-DF2's tests of this slab with Cl, CO and an adatom, a finer k-mesh than the energies' moved an energy of adsorption by up to 0.01 eV (0.8%), a wider cell (where the site was the same) by 0.007 eV (0.4%), and more held layers by 0.01 eV (0.6%), where the percentages are of those energies' mean size. r²SCAN+rVV10 makes the clean slab a stronger magnet than rev-vdW-DF2 does (0.81 μB an atom against 0.65), and can stand apart on it: counted from CH₄ and H₂, it puts a C atom 0.48 eV higher, against at most 0.13 on the pure metals without spin.", "method": "Plane-wave PAW DFT. rev-vdW-DF2 made the structures and vibrations, from starts that learned potentials proposed, and r²SCAN+rVV10, optB88-vdW and RPBE are single points on those structures. optB88-vdW is close kin to rev-vdW-DF2, so their agreement shows little, and RPBE has no dispersion, so it binds large fragments too weakly. A star marks what is adsorbed. Each fragment is alone in its cell on a clean face, where a film that grows is crowded and rough. Energies are electronic, with no zero-point energy unless they say so. The slab is Ni64, with its lowest 32 atoms held, in a cell of 0.85 nm² by 25 Å, with a dipole correction. Its k-mesh is 2×2 shifted for structures and 3×3 shifted for energies, which are extrapolated from a Gaussian smearing of 0.2 eV. Each energy had a search for lower electronic states. rev-vdW-DF2's also tested for a magnet, and the other methods have spin only where it found one. Free molecules and solids were relaxed in rev-vdW-DF2 too, in cells and meshes of their own, and each method has one cutoff for them and the slab. Atoms count as bonded within 1.22 times the sum of their covalent radii plus 0.1 Å, and hollows of different stacking aren't told apart. Wavenumbers are with the slab held still, so by the reduced mass the stretch of a bond to one of its atoms is too low, by up to about half where that atom is much the lighter.", "search": "The learned potential PET-MAD relaxed 112 starts, which were made by docking it at random sites. It then tried 64 changes to the lowest. Another learned potential relaxed 144 more starts. DFT relaxed 5 of the proposed structures.", "known_errors": ["Against 9 binding energies of H, O and small molecules on Ru, Rh and Ir, derived from measurements, the mean absolute error was 0.33 eV (29% of the mean size) in rev-vdW-DF2, 0.49 (43%) in r²SCAN+rVV10, 0.33 (29%) in optB88-vdW and 0.29 (25%) in RPBE. In rev-vdW-DF2, all of them were too strong. RPBE's error is mostly that of NH₃ and two alkanes, which it binds too weakly or not at all. In rev-vdW-DF2, 7 differences between them of over 0.2 eV (0.61 on average) were 25% off, and 100% had the right sign. So rev-vdW-DF2 missed our pass mark (0.2 eV and 25%, with differences under 50% off and 85% right in sign). Trends between faces are barely tested. No measured case had a halogen, a precursor or a large ligand, or was on Mo or a compound.", "A random 75 early fragments were searched again, about three times as hard and from another seed. In rev-vdW-DF2 that found a state over 0.1 eV lower (3% of a mean formation energy) in 6 of them, by at most 0.8 eV. The larger ones among them had had about 50 to 65 starts on PET-MAD, where later ones have 112."], "adsorption_energy_eV": {"reaction": "CH3C(CH3)O(g) → CH3C(CH3)O*", "rev-vdW-DF2": -0.79, "r²SCAN+rVV10": -1.1, "optB88-vdW": -0.83, "RPBE": 0.46, "range": "1.56 eV, 196% of their mean size (0.31 eV without RPBE)", "signs": "differ, but only by RPBE's"}, "formation_energy_eV": {"reaction": "3 CH4(g) + H2O(g) → CH3C(CH3)O* + 4 H2(g)", "rev-vdW-DF2": 2.08, "r²SCAN+rVV10": 2.14, "optB88-vdW": 1.98, "RPBE": 3.64, "range": "1.66 eV, 67% of their mean size (0.16 eV without RPBE)", "signs": "agree"}, "desorption": {"about": "Whole, by detailed balance with an ideal gas, assuming that every collision sticks with no barrier, on 15 sites a nm². It may react sooner. The adsorbate's atoms vibrate harmonically on a rigid slab, with imaginary modes and those under 50 cm⁻¹ raised to that, which understates the entropy of what is loosely bound.", "°C": [200, 300, 400], "rev-vdW-DF2_zero_point_change_on_adsorbing_eV": 0.01, "free_energy_of_adsorption_at_10_Pa_eV": {"rev-vdW-DF2": [0.59, 0.87, 1.15], "r²SCAN+rVV10": [0.28, 0.57, 0.85], "optB88-vdW": [0.55, 0.83, 1.11]}, "log10_rate_constant_per_s": {"rev-vdW-DF2": [10.3, 11.7, 12.6], "r²SCAN+rVV10": [7.0, 9.0, 10.3], "optB88-vdW": [9.9, 11.3, 12.3], "range": [3.3, 2.7, 2.3]}, "unbound_at_this_structure_or_too_weakly_bound_for_a_rate_in": ["RPBE"]}, "in_rev-vdW-DF2": {"bonded": "C to 1 Ni; O to 2 Ni", "bonds_to_the_slab_Å": {"C5–Ni(s)": [1.99], "O10–Ni(s)": [1.98, 1.98]}, "own_bonds_Å": {"C1–C5": 1.51, "C5–C6": 1.51, "C5–O10": 1.38}, "bader_charge_e": -0.45, "bader_charges_e": {"C1": 0.01, "C5": 0.44, "C6": 0.01, "O10": -1.01}, "work_function_eV": {"clean": 5.33, "with_it": 4.56}, "d_band_centre_of_the_bonded_atoms_when_clean_eV": -1.46, "moment_of_the_cell_μB": {"clean": 41.45, "with_it": 40.88}, "largest_move_of_a_slab_atom_Å": 0.14, "wavenumbers_cm-1": "85 102 143 188 213 221 247 285 395 490 494 755 893 938 941 1024 1160 1171 1332 1343 1384 1400 1404 1418 2868 2872 2918 2922 3019 3023", "poses_and_their_eV_above_it_on_the_structures_mesh": [["C to 1 Ni; O to 2 Ni", 0.0], ["C to 1 Ni; O to 2 Ni", 0.04], ["O to 1 Ni", 0.11]], "structure_Å": "C1 0.00 0.00 2.77; H2 0.92 0.58 2.95; H3 -0.72 0.63 2.22; H4 -0.46 -0.25 3.74; C5 0.31 -1.29 2.03; C6 1.27 -2.18 2.78; H7 1.46 -3.13 2.24; H8 2.22 -1.68 2.96; H9 0.82 -2.45 3.76; O10 -0.81 -1.94 1.56; Ni(s) 0.80 -1.01 0.12; Ni(s) -1.77 -1.05 0.07; Ni(s) -0.51 -3.22 0.08"}, "run_times": ["a search for a fragment's poses with the learned potential PET-MAD (74 atoms): 390 s on 16 vCPUs (Intel Xeon).", "relaxations with a learned potential, and not DFT (74 atoms): 16 s on one shared H100.", "rev-vdW-DF2 relaxation of a slab, 6 runs (64 to 74 atoms): 78 to 1,176 s each on 16 vCPUs (AMD EPYC, Intel Xeon).", "rev-vdW-DF2 single point on a slab, with a search for lower electronic states, 3 runs (64 to 74 atoms): 123 to 237 s each on 16 vCPUs (AMD EPYC).", "r²SCAN+rVV10 single point on a slab, with a search for lower electronic states, 2 runs (64 to 74 atoms): 489 to 859 s each on 16 vCPUs (AMD EPYC).", "optB88-vdW single point on a slab, with a search for lower electronic states, 2 runs (64 to 74 atoms): 324 to 463 s each on 16 vCPUs (Intel Xeon).", "RPBE single point on a slab, with a search for lower electronic states, 2 runs (64 to 74 atoms): 157 to 187 s each on 16 vCPUs (AMD EPYC, Intel Xeon).", "rev-vdW-DF2 force constants of an adsorbate by finite differences in the DFT code, 2 runs (74 atoms): 716 to 873 s each on 16 vCPUs (AMD EPYC, Intel Xeon)."]}